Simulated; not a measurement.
{"formula": "CrNi4Ru", "space_group": "C2/m", "property": "magnetic ground state among collinear orders", "method": {"name": "r²SCAN", "program": "dft", "known_error": "On metals of V to Ni other than oxides and halides in our tests, it told rightly whether a magnet has a net moment or is an antiferromagnet in 82 of 96, made strong magnets' net moments 14% too large on average, and gave moments to 13 of 22 that have no magnetic order. Its competing phases and elements may have used any of our builds. Put on one zero, their energies agreed within 0.13 meV per atom in nine of ten, but about one magnetic run in fifty ended in another state."}, "notes": ["The moments are spins alone, and a site's is that within a sphere whose radius is about 0.4 of its atom's shortest bond.", "A label such as Ni1 counts that element's sites, in the structure's order.", "r²SCAN puts the magnetic metals Cr, Fe and Co too low in energy beside many of their compounds, so one that has been made can seem unstable, most of all where that element is among its competing phases.", "Plain r²SCAN's moments in the antiferromagnetic metals that we tested were about right where the measured ones are large, but 1 to 2 μB too high where those are about 2 μB or less. Plain r²SCAN also gives moments, small or large, to many metals that have no magnetic order."], "caution": "Some of these results are doubtful; see the notes after them.", "structure": {"cell": {"a": 4.382, "b": 7.511, "c": 4.381, "beta": 109.7}, "sites": [["Cr", "2a", 0, 0, 0], ["Ni", "4g", 0, 0.3333, 0], ["Ni", "4h", 0, 0.1682, 0.5], ["Ru", "2d", 0, 0.5, 0.5]], "relaxed_in": "r²SCAN", "starting_structure": "a calculated one from the Alexandria database"}, "values": {"magnetic_order": "antiferromagnetic", "kind_of_order_is_decided_in_this_method": true, "net_moment_μB_per_formula_unit": 0.0, "site_moments_μB": {"Cr": [2.41, -2.41], "Ni1": [0.06, -0.06], "Ni2": [0.06, -0.06], "Ru": [0.48, -0.48]}, "list_of_orders": [{"order": "the ground state's order (spins opposed in 2/3 of the Cr–Cr pairs at 4.37 Å and all at 4.39 Å)", "energy_meV_per_magnetic_atom": -75}, {"order": "spins opposed in half of the Cr–Cr pairs at 4.37 Å and all at 4.39 Å", "energy_meV_per_magnetic_atom": -10.5}, {"order": "spins opposed in 2/3 of the Cr–Cr pairs at 4.37 Å and none at 4.39 Å", "energy_meV_per_magnetic_atom": -6.9}, {"order": "parallel spins on Cr with Ni1, Ni2 and Ru opposed", "energy_meV_per_magnetic_atom": 0}, {"order": "spins opposed in all of the Cr–Cr pairs at 4.37 Å and none at 4.39 Å", "energy_meV_per_magnetic_atom": 24}]}, "ground_state": {"method": "r²SCAN", "program": "dft", "energy_above_hull_meV_per_atom": 57}, "notes_on_the_results": {"notes": ["By their coarse meshes of k-points, the list's energies can be several meV off.", "Spins are opposed in half of the Cr–Cr pairs at 4.35 Å and in all at 4.38 Å. The spins form alternating (1 1 −1) layers, 3.2 Å apart.", "This is the lowest state found from nine collinear starts. The list's distances and energies, per Cr, are from rougher runs with fewer k-points, on the structure relaxed from parallel spins. With the two compared states relaxed and with the full k-points, this state lies 83 meV per Cr below the state whose large Cr spins are parallel. The list leaves out further states, from +46 up."]}}